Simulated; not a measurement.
{"material": "amorphous Ge₂₃In₁₂Se₆₅", "nominal_atomic_percent": {"Ge": 23.0, "In": 12.0, "Se": 65.0}, "how_its_cells_were_made": "A learned potential (a NEP) cooled 6 melts of about 100 atoms (starting temperature 1200 K) at 0.7 K/ps, under 0.3 GPa, and another, PET-MAD, annealed them. VASP, in r²SCAN+rVV10 without spin, then relaxed each glass's atoms and volume at 0 K. The melts were cooled under a load, which was chosen to bring six trial glasses near their measured densities. So fast a quench leaves more disorder than a real glass has, and the composition may really crystallise or unmix.", "cell": "Number 1 of 6. One cell's values scatter about the glass's.", "atoms_in_the_cell": {"Ge": 23, "In": 12, "Se": 65}, "structure": {"method": "A learned potential's quench, last relaxed in r²SCAN+rVV10 by our DFT code.", "cubic_cell_side_angstrom": 14.366, "positions_angstrom": {"Ge": [[8.73, 12.95, 13.17], [4.91, 11.5, 7.97], [2.89, 5.24, 2.95], [4.98, 3.27, 5.71], [10.35, 6.98, 14.09], [6.21, 0.49, 6.93], [12.45, 10.45, 13.62], [10.88, 6.44, 6.24], [13.62, 13.15, 11.43], [0.68, 5.74, 9.57], [9.98, 6.58, 3.25], [6.41, 10.65, 2.94], [4.28, 3.7, 10.93], [12.21, 0.05, 3.83], [4.89, 8.06, 2.12], [2.65, 8.73, 8.76], [6.43, 14.13, 1.44], [12.01, 9.81, 7.04], [1.53, 8.71, 2.72], [6.11, 8.42, 9.64], [1.7, 13.59, 13.39], [13.91, 0.98, 6.26], [9.44, 12.39, 2.34]], "In": [[7.99, 5.15, 11.61], [11.95, 3.47, 4.67], [12.64, 4.79, 11.94], [14.24, 11.2, 5.11], [8.09, 4.34, 5.13], [10.93, 11.98, 9.9], [5.42, 2.32, 13.59], [8.48, 9.02, 11.87], [9.27, 1.87, 11.6], [3.82, 11.08, 11.51], [1.71, 3.21, 13.97], [0.47, 2.27, 9.81]], "Se": [[10.25, 4.13, 6.7], [4.35, 7.08, 8.88], [7.99, 14.08, 8.24], [2.99, 10.42, 7.12], [11.05, 8.46, 12.35], [5.19, 9.11, 4.26], [5.34, 12.82, 6.04], [0.15, 6.61, 11.67], [7.88, 3.14, 13.4], [9.01, 7.5, 5.24], [4.49, 1.41, 11.35], [8.0, 6.86, 13.61], [3.07, 3.26, 4.33], [2.94, 8.48, 0.85], [5.73, 9.16, 11.89], [5.11, 5.68, 2.15], [14.28, 3.2, 5.68], [10.11, 11.03, 7.68], [13.03, 10.81, 11.1], [1.5, 13.83, 11.0], [10.24, 8.31, 1.71], [4.76, 12.82, 9.88], [1.03, 7.26, 7.8], [5.07, 12.6, 2.6], [5.51, 1.89, 1.77], [9.16, 11.19, 0.31], [6.58, 9.3, 0.99], [12.12, 9.74, 4.7], [2.52, 0.88, 0.43], [8.6, 0.2, 2.25], [8.57, 11.71, 11.11], [6.45, 13.58, 13.46], [0.19, 13.95, 4.35], [4.47, 1.93, 7.63], [2.1, 7.02, 4.34], [14.26, 8.81, 13.98], [3.01, 11.72, 13.87], [14.05, 2.55, 12.37], [11.66, 5.11, 0.05], [0.87, 0.37, 8.05], [13.29, 4.27, 8.97], [14.0, 10.88, 7.68], [1.93, 9.49, 10.84], [1.89, 10.87, 3.58], [11.57, 0.35, 6.12], [8.27, 7.44, 9.74], [8.5, 11.04, 4.02], [12.22, 6.13, 4.2], [11.79, 12.53, 2.49], [11.81, 7.55, 8.03], [13.68, 8.49, 1.88], [13.7, 13.28, 13.81], [10.32, 4.22, 10.71], [5.96, 5.36, 6.08], [12.09, 14.3, 10.07], [9.05, 1.66, 9.01], [2.49, 4.0, 9.32], [3.86, 4.62, 13.1], [6.76, 10.04, 8.05], [6.16, 4.57, 9.86], [6.82, 1.81, 4.95], [8.88, 4.62, 2.66], [11.65, 1.97, 2.62], [1.03, 4.77, 1.58], [10.4, 0.17, 13.22]]}}, "density": {"method": "The volume that VASP's r²SCAN+rVV10 gave after the learned potential's quench.", "known_error": "It was about 4% under the measured density in 32 chalcogenide glasses and films.", "g_per_cm3": 4.58}, "thermal_conductivity": {"method": "Calculated by the harmonic theory of Allen and Feldman, in r²SCAN+rVV10 without spin, by our plane-wave PAW DFT code. That relaxed the cell's atoms again at its volume, to 0.003 eV/Å, and found its force constants by perturbation theory, at 300 eV and Γ. They were interpolated to 4×4×4 wavevectors, with the long-ranged forces of the Born charges. A mode's diffusivity sums its couplings to the others by the heat flux, and we gave that sum's delta function a Gaussian's standard deviation of 0.41 meV, which is four spacings of the lower half of the modes. The modes have Bose–Einstein statistics, and the structure is frozen at every temperature. Anharmonicity, the long free paths of sound waves, any electrons' heat and a film's interfaces are left out.", "known_error": "It usually reads low, and it failed its check on changes. For about 35 chalcogenide glasses and films at room temperature, it gave a median of about 0.75 of the measured value, and 0.6 to 1.15 for eight in ten. Most bulk selenides read about 0.7, as did Ge₂Sb₂Te₅, the best-measured film, while one laboratory's films and two Te-rich glasses mostly read high. It followed the changes among bulk Ge–Ga–Se glasses, but among like tellurides it did worse than assuming none. Other temperatures are unchecked, and many such glasses soften or crystallise below 600 K.", "at_300_k_w_per_m_k": 0.163, "along_x_y_and_z_at_300_k_w_per_m_k": [0.177, 0.184, 0.129], "by_temperature_w_per_m_k": {"100 K": 0.145, "150 K": 0.155, "200 K": 0.16, "250 K": 0.162, "300 K": 0.163, "400 K": 0.165, "500 K": 0.165, "600 K": 0.166}}, "dielectric_response": {"method": "Perturbation theory in r²SCAN+rVV10 by our DFT code, on one shifted k-point, with the ions' part from the harmonic modes at Γ. One soft mode can dominate that part in a cell.", "known_error": "These weren't checked against measurements, and defect levels in a quenched cell's gap can inflate them. In 99 chalcogenide cells the electronic constant was a median 6% above that of a method in VASP, and the static one 9%.", "electronic_dielectric_constant": 6.49, "static_dielectric_constant": 10.8, "mean_born_charges_e": {"Ge": 2.44, "In": 2.84, "Se": -1.39}}, "run_times": ["r²SCAN+rVV10 relaxation, perturbation theory with a field and Allen–Feldman sums in our DFT code (100 atoms): 1,113 s on 16 vCPUs (AMD EPYC)."]}